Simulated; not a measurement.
{"formula": "CrSb", "space_group": "P6_3/mmc", "property": "Mössbauer parameters", "of": {"nucleus": "121Sb"}, "method": {"name": "r²SCAN", "program": "dft", "known_error": "In our tests its isomer shifts missed 16 measured ones by 0.5 mm/s on average, and its quadrupole couplings missed 83 measured ones of various elements, three of them Sb's, by 10% in the median."}, "notes": ["The parameters are for atoms at rest. Velocities are for the γ ray of 37.13 keV. The coupling is eQVzz, for the ground level's tabulated quadrupole moment Q of −543 mb (Stone, IAEA, INDC(NDS)-0833, 2021).", "The hyperfine field rests on the calculated magnetic order, leaves out its orbital and dipolar parts, and isn't given as a value. At Sb in Pd₂MnSb it was 15% too large (Phys. Rev. C 13, OSTI 7362589).", "The isomer shift is against InSb, from the density at the nucleus by a straight line that is fitted to the measured shifts of 16 sites. In our tests that line put InSb itself at +0.47 mm/s, and not at zero. How well it ranks similar crystals hasn't been tested.", "Spin–orbit coupling is left out, which can move the gradients at and beside Sb. In our tests it moved some heavy elements' by next to nothing, and Bi's in Bi₂Se₃ by over half.", "The gradients are those of the magnetic state, whose order, uneven filling of the orbitals or slight distortion can give a site a gradient or an asymmetry that the structure's symmetry forbids.", "The remaining notes are on the crystal's structure and ground state.", "r²SCAN can give a metal moments that are too large, or that the real one lacks, and can choose the wrong order.", "r²SCAN's large moments on Cr made several metals' volumes over 5% too large in our tests."], "caution": "The crystal's structure or ground state is in some doubt; see the notes after the results.", "structure": {"cell": {"a": 4.171, "c": 5.541}, "sites": [["Cr", "2a", 0, 0, 0], ["Sb", "2c", "1/3", "2/3", 0.25]], "relaxed_in": "r²SCAN", "starting_structure": "a measured one from the Crystallography Open Database"}, "values": {"sites": {"Sb": {"isomer_shift_mm_per_s": 0.84, "quadrupole_coupling_mm_per_s": -3.1, "Vzz_1e21_V_per_m2": 7.07, "asymmetry": 0, "Vzz_axis": "along c", "contact_hyperfine_field_T": null}}}, "ground_state": {"method": "r²SCAN", "program": "dft", "energy_above_hull_meV_per_atom": 0, "magnetic_order": "antiferromagnetic"}, "notes_on_the_results": {"notes": ["At Sb the calculation gives a contact hyperfine field of zero.", "By Löwdin's projections, Sb's valence shell holds 1.62 s and 3.70 p electrons, of which the p orbital along the axis of Vzz holds 1.19 electrons, and the two across it 1.25 each on average. These counts move charge from anions to cations, so they compare only between sites with like neighbours, and to about 0.03 electron. In our tests an imbalance of under 0.2 electron followed the gradient poorly. In a few test crystals an s electron was worth about −19 mm/s of shift, and a p electron +1.", "The remaining notes are on the crystal's structure and ground state.", "Its volume ends 5% larger than in the measured structure from which it began, which is beyond the usual error."]}, "run_times": {"this_property": ["r²SCAN single point with electric field gradients, 2 runs (4 atoms, spin-polarised): 25 s (6,000 k-points) and 73 s (14,580 k-points) on 16 vCPUs (AMD EPYC).", "r²SCAN single point (4 atoms, 3,072 k-points, spin-polarised): 23 s on 16 vCPUs (AMD EPYC).", "Together these used 32 vCPU-minutes."]}}